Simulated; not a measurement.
{"formula": "Sc2Rh3Si5", "space_group": "C2/c", "property": "electric field gradients and quadrupole couplings", "method": {"name": "r²SCAN", "program": "dft", "known_error": "In our tests on 74 crystals, 83 quadrupole couplings of various elements lay typically 10% from the measured ones, and within 25% four times in five, though small ones can be far off."}, "notes": ["The gradients are for atoms at rest. Vzz is the tensor's principal value of largest size. A coupling is the size of eQVzz/h, for the isotope's tabulated quadrupole moment Q (Stone, IAEA, INDC(NDS)-0833, 2021). A site's number counts its element's sites in the structure's order."], "caution": "Some of these results are doubtful; see the notes after them.", "structure": {"cell": {"a": 10.795, "b": 11.608, "c": 5.526, "beta": 117.29}, "sites": [["Sc", "8f", 0.2309, 0.137, 0.2378], ["Rh", "4e", 0, 0.5016, 0.25], ["Rh", "8f", 0.0999, 0.1408, 0.6287], ["Si", "4e", 0, 0.0147, 0.25], ["Si", "4e", 0, 0.2764, 0.25], ["Si", "4e", 0, 0.7073, 0.25], ["Si", "8f", 0.1659, 0.3974, 0.1635]], "relaxed_in": "r²SCAN", "starting_structure": "a calculated one from the Open Quantum Materials Database"}, "values": {"sites": {"Sc": {"Vzz_1e21_V_per_m2": -1.14, "asymmetry": 0.28, "Vzz_axis": "at 29° to its shortest bond (to Si)", "isotope": "45Sc", "quadrupole_coupling_size_MHz": 6.05, "highest_NQR_line_MHz": 1.29}, "Rh1": {"Vzz_1e21_V_per_m2": -4.44, "asymmetry": 0.35}, "Rh2": {"Vzz_1e21_V_per_m2": 3.67, "asymmetry": 0.95}, "Si1": {"Vzz_1e21_V_per_m2": -3.11, "asymmetry": 0.52}, "Si2": {"Vzz_1e21_V_per_m2": -1.73, "asymmetry": 0.06}, "Si3": {"Vzz_1e21_V_per_m2": 4.98, "asymmetry": 0.68}, "Si4": {"Vzz_1e21_V_per_m2": -4.02, "asymmetry": 0.34}}}, "ground_state": {"method": "r²SCAN", "program": "dft", "energy_above_hull_meV_per_atom": 12, "magnetic_order": "none"}, "notes_on_the_results": {"notes": ["At Rh1, Rh2, Si1, Si2, Si3 and Si4, a coarser mesh of k-points may change the gradient by up to a quarter, or by 0.04 × 10²¹ V/m² where it is small.", "Where the asymmetry is near 1, Vzz's sign and axis say little."]}, "run_times": {"this_property": ["r²SCAN single point with electric field gradients, 2 runs (20 atoms): 19 s (288 k-points) and 39 s (700 k-points) on 16 vCPUs (AMD EPYC)."]}}